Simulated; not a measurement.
{"subject": "Segregation of H to the coincidence interface of Ru(0001) with Ti(0001)", "series": ["Guests at the coincidence interface of Ru(0001) with Ti(0001), in which the guest changes", "H at the interfaces of Ru (hcp), in which the other material or the faces that meet changes"], "method": "Plane-wave PAW r²SCAN, at a cutoff of 510 eV, with no spin–orbit coupling, zero-point energy or entropy. The periodic cell has 148 sites and one guest for every 1.01 nm² of the interface, 10.8 Å from its images. Its size is fixed, and its second interface, whose atoms are held, is 12.8 Å away across the Ru. The learned potential PET-MAD proposed forms at the interface from 72 starts. r²SCAN relaxed 7 of those forms, mostly the likeliest to be lowest. The perfect crystal, in a cell of 96 sites, was searched likewise. The starts had the guest both on sites and in holes, and an atom that it replaces goes to the perfect crystal. A guest beside a vacancy wasn't tried, and a large one may lie lower there. Nor was it tried on the sites of the Ti or inside that, where it may lie lower. Relaxations ran to 0.015 eV/Å, looser than the program's default, on 4 k-points with a Gaussian smearing of 0.25 eV. Each energy is a single point on 25 k-points, at a smearing of 0.15 eV, with a search for lower electronic states, extrapolated to no smearing. In those the program solves a few k-points and interpolates to the rest, which isn't its default, and the search's trials take a coarser mesh. The other cells' meshes are about as dense. The other methods are such single points on r²SCAN's lowest structures, scaled to their own volume of Ru: PBEsol (480 eV, lengths × 0.9954) and RPBE (480 eV, lengths × 1.0116). Neighbours are an element's atoms up to 1.25 times as far as its nearest. A Bader charge is left out where the program warned that the basins are ill-defined. A segregation energy is a form's energy less that of the guest's lowest form in the perfect crystal, so a negative one means that the interface binds it. Whether the guest would dissolve or precipitate isn't tested.", "known_errors": "In our tests on 6 cases at interfaces, twice the area moved the lowest segregation energy by 0.04 eV on average (8% of the mean size, and at most 0.11 eV), and the change in the work of separation by 0.07 eV on average (8% of the mean size, and at most 0.18 eV). Harder searches on other potentials found a form over 0.05 eV lower, in the bulk or at the interface, in none of 20 random cases, and on the faces in 4 of 20. None of those tests had a compound wire or SiO2. ", "lab_check": "Too few measurements could be compared to pass or fail our segregation energies at interfaces. Against the only one, a loosely measured enthalpy at Al's interface with Al₂O₃, r²SCAN bound the guest too weakly, by 57% of the measured size.", "clean_interface": {"method": "r²SCAN", "surface_cells_of_wire_and_partner": [16, 13], "angle_between_their_shortest_lattice_vectors_deg": 13.9, "wire_strain_percent": 0, "partner_principal_strains_percent": [2.2, 2.2], "wire_thickness_A": 12.8, "partner_thickness_A": 9.0, "wire_atoms_in_a_full_layer": 16, "wire_atoms_added_at_the_interface": 0, "wires_outer_layers": [{"atoms": 16, "spacing_from_the_partners_first_layer_A": 2.14}], "pairs_across_the_interface": {"Ru-Ti": {"shortest_A": 2.32, "within_3.67_A": {"pairs_per_nm2": 53.3, "mean_A": 2.91}}}, "work_of_separation_J_m2": 5.01, "work_of_parting_one_layer_within_the_wire_J_m2": 4.37, "found_by": "learned potentials' searches over translations and the number of the wire's atoms, with the lowest forms relaxed in r²SCAN. The orientation and termination were chosen, and the interface was kept sharp."}, "doubts": ["Some of these results are doubtful; see the notes after them."], "in_the_perfect_crystal": [{"form": "interstitial", "r²SCAN": {"nearest_site_of_the_clean_cell_A": 1.89, "guest_to_neighbours_A": {"Ru": [1.93, 1.93, 1.93, 1.93, 1.93, 1.93]}, "guest_Voronoi_volume_A3": 7.2, "largest_move_of_the_host_A": 0.04, "guest_Bader_charge_e": -0.23, "guest_Hirshfeld_moment_muB": 0.0}, "PBEsol": {"guest_Hirshfeld_moment_muB": 0.0}, "RPBE": {"guest_Hirshfeld_moment_muB": 0.0}}, {"form": "interstitial", "r²SCAN": {"nearest_site_of_the_clean_cell_A": 1.63, "guest_to_neighbours_A": {"Ru": [1.73, 1.73, 1.74, 1.74]}, "guest_Voronoi_volume_A3": 8.0, "largest_move_of_the_host_A": 0.1, "guest_Bader_charge_e": -0.28, "guest_Hirshfeld_moment_muB": 0.0, "above_the_lowest_eV": 0.48}}], "at_the_interface": [{"form": "interstitial, 1.5 Å from the plane, towards the Ti", "such_places_per_nm2": 0.99, "r²SCAN": {"nearest_site_of_the_clean_cell_A": 1.81, "guest_to_neighbours_A": {"Ti": [1.85, 1.92, 1.92, 1.92]}, "guest_Voronoi_volume_A3": 10.6, "largest_move_of_the_host_A": 0.05, "guest_Hirshfeld_moment_muB": 0.0, "segregation_energy_eV": -1.08}, "PBEsol": {"guest_Hirshfeld_moment_muB": 0.0}, "RPBE": {"guest_Hirshfeld_moment_muB": 0.0}}, {"form": "interstitial, 1.6 Å from the plane, towards the Ti", "such_places_per_nm2": 2.96, "r²SCAN": {"nearest_site_of_the_clean_cell_A": 1.75, "guest_to_neighbours_A": {"Ti": [1.83, 1.85, 1.86, 1.86]}, "guest_Voronoi_volume_A3": 9.9, "largest_move_of_the_host_A": 0.09, "guest_Hirshfeld_moment_muB": 0.0, "segregation_energy_eV": -0.99}}, {"form": "interstitial, 1.6 Å from the plane, towards the Ti", "such_places_per_nm2": 2.96, "r²SCAN": {"nearest_site_of_the_clean_cell_A": 1.78, "guest_to_neighbours_A": {"Ti": [1.85, 1.86, 1.87, 1.89]}, "guest_Voronoi_volume_A3": 10.2, "largest_move_of_the_host_A": 0.08, "guest_Hirshfeld_moment_muB": 0.0, "segregation_energy_eV": -0.96}}, {"form": "interstitial, 1.6 Å from the plane, towards the Ti", "such_places_per_nm2": 2.96, "r²SCAN": {"nearest_site_of_the_clean_cell_A": 1.77, "guest_to_neighbours_A": {"Ti": [1.83, 1.84, 1.87, 1.87]}, "guest_Voronoi_volume_A3": 9.9, "largest_move_of_the_host_A": 0.08, "guest_Hirshfeld_moment_muB": 0.0, "segregation_energy_eV": -0.89}}, {"form": "interstitial, 1.6 Å from the plane, towards the Ti", "such_places_per_nm2": 2.96, "r²SCAN": {"nearest_site_of_the_clean_cell_A": 1.75, "guest_to_neighbours_A": {"Ti": [1.84, 1.85, 1.85, 1.86]}, "guest_Voronoi_volume_A3": 9.9, "largest_move_of_the_host_A": 0.11, "guest_Hirshfeld_moment_muB": 0.0, "segregation_energy_eV": -0.88}}, {"form": "interstitial, 0.6 Å from the plane, towards the Ti", "such_places_per_nm2": 0.99, "r²SCAN": {"nearest_site_of_the_clean_cell_A": 1.63, "guest_to_neighbours_A": {"Ru": [1.71], "Ti": [1.86, 1.86, 1.86]}, "guest_Voronoi_volume_A3": 9.4, "largest_move_of_the_host_A": 0.09, "guest_Hirshfeld_moment_muB": 0.0, "segregation_energy_eV": -0.44}}], "lowest_form": {"segregation_energy_eV": {"r²SCAN": -1.08, "PBEsol": -0.95, "RPBE": -0.95}, "agreement": "The methods agree on the sign. In r²SCAN, PBEsol and RPBE the interface binds the guest. They span 0.13 eV, or 12% of the largest."}, "cohesion": {"method": "The cell is parted between its two materials by 13 Å of vacuum, with a dipole correction, and relaxed. The change in the work of separation is the guest's energy on the faces less that in its lowest form at the interface (Rice and Wang's measure), so a positive one strengthens it and a negative one embrittles it. This is ideal brittle parting, with no plasticity, and it matters only as far as the guest gathers there. r²SCAN relaxed 4 of the potential's forms on the faces. The two materials stay joined at the cell's second interface.", "lab_check": "This sort missed its lab check, of the sign of a guest's effect on adhesion. With the guest in the lowest form that counted on either face, r²SCAN (in some cases r²SCAN+rVV10) had the right sign in 12 of 13 cases where it lowers a measured adhesion, and in 6 of 11 where it raises one (3 of 11 before we found values on oxides' faces unsound, and stopped counting them). With the guest kept on the wire's face those were 9 of 13 and 9 of 11. Most of the measurements are loose, and a bare face can be far more reactive than a real one.", "doubts": ["Some of these results are doubtful; see the notes after them."], "with_the_guest_on_the_face_of_the_wire": {"form": "added, 1.1 Å beyond the outermost plane of the face of Ru", "r²SCAN": {"guest_to_neighbours_A": {"Ru": [1.89, 1.9, 1.9]}, "largest_move_of_the_host_A": 0.02, "guest_Bader_charge_e": -0.29, "guest_Hirshfeld_moment_muB": 0.0, "change_in_work_function_eV": 0.01, "segregation_energy_eV": -0.96}, "PBEsol": {"guest_Hirshfeld_moment_muB": 0.0}, "RPBE": {"guest_Hirshfeld_moment_muB": 0.0}, "change_in_work_of_separation_eV_per_guest": {"r²SCAN": 0.12, "PBEsol": 0.04, "RPBE": 0.06}, "at_this_coverage": {"r²SCAN": {"J_m2": 0.02, "percent_of_the_clean_work": 0.4}}, "agreement": "In r²SCAN and RPBE it raises the work of this parting, which isn't the easiest. In PBEsol the value is within 0.05 eV of zero. They span 0.08 eV, or 67% of the largest."}, "with_the_guest_on_the_face_of_the_other_material": {"form": "added, 1.1 Å beyond the outermost plane of the face of Ti", "r²SCAN": {"guest_to_neighbours_A": {"Ti": [1.97, 1.97, 1.97]}, "largest_move_of_the_host_A": 0.08, "guest_Hirshfeld_moment_muB": 0.06, "change_in_work_function_eV": 0.03, "segregation_energy_eV": -1.47}, "PBEsol": {"guest_Hirshfeld_moment_muB": 0.02}, "RPBE": {"guest_Hirshfeld_moment_muB": 0.04}, "change_in_work_of_separation_eV_per_guest": {"r²SCAN": -0.38, "PBEsol": -0.37, "RPBE": -0.43}, "at_this_coverage": {"r²SCAN": {"J_m2": -0.06, "percent_of_the_clean_work": -1.2}}, "agreement": "The methods agree on the sign. In r²SCAN, PBEsol and RPBE it lowers the work of separation of the interface. They span 0.06 eV, or 14% of the largest."}, "notes_on_the_results": {"doubts": ["In r²SCAN, PBEsol and RPBE, on the faces, the cell without the guest is magnetic, and the guest can change its moments.", "The clean Ru parts more easily within itself, so this isn't where the joint would break, and its own atoms may also gain by staying on the other face."]}}, "structure": {"about": "The lowest form at the interface, relaxed in r²SCAN, in Å, from the guest outwards. The interface is normal to z.", "cell": [[10.817, 0.0, 0.0], [-5.408, 9.368, 0.0], [-5.408, 3.123, 21.861]], "atoms": "H 0.00 0.00 0.00; Ti 0.00 0.00 1.85; Ti 1.22 1.40 -0.46; Ti 0.60 -1.76 -0.46; Ti -1.82 0.36 -0.47; Ru -1.27 0.85 -2.67; Ru -0.09 -1.54 -2.67; Ru 1.38 0.68 -2.67; Ti -2.40 -2.46 -0.45; Ti 3.34 -0.85 -0.46; Ti -0.93 3.32 -0.46; Ti -2.08 2.15 1.83; Ti 2.90 0.73 1.83; Ti -0.82 -2.88 1.83; Ti -2.97 -0.73 1.85; Ti 0.85 2.94 1.85; Ti 2.12 -2.21 1.85; Ru -2.74 -1.50 -2.61; Ru 0.08 3.13 -2.61; Ru 2.68 -1.63 -2.61; Ti -1.70 0.47 4.10; Ti 1.26 1.24 4.10; Ti 0.45 -1.71 4.10; Ti 4.15 1.99 -0.47; Ti -0.35 -4.60 -0.46; Ti -3.81 2.60 -0.47; Ti -4.67 -0.28 -0.48; Ti 2.10 4.19 -0.48; Ti 2.58 -3.91 -0.48; Ru 0.00 0.00 -4.80; Ru -4.00 0.83 -2.57; Ru 1.28 -3.88 -2.57; Ru 2.73 3.05 -2.57; Ru -2.66 3.17 -2.58; Ru -1.41 -3.90 -2.58; Ru 4.09 0.72 -2.58; Ti -0.84 3.31 4.12; Ti 3.28 -0.92 4.12; Ti -2.44 -2.38 4.12; Ru -2.69 0.02 -4.77; Ru 1.37 2.32 -4.77; Ru 1.34 -2.35 -4.77; Ti 4.97 -1.43 1.87; Ru -1.34 2.37 -4.78; Ru -1.37 -2.35 -4.78; Ru 2.73 -0.02 -4.78; Ti -5.00 1.43 1.82; Ti -3.74 2.63 4.15; Ti -4.59 -0.25 4.15; Ti 2.52 -3.85 4.15; Ti 2.08 4.11 4.15; Ru 5.41 -1.59 -2.59; Ru 4.09 -3.89 -2.59; Ti 5.41 -3.12 -0.39; Ti -4.15 4.32 1.83; Ti 4.17 -4.35 1.87; Ti 0.00 0.00 6.37; Ru -4.04 2.36 -4.74; Ru -0.01 -4.68 -4.74; Ru 4.07 2.32 -4.74; Ru 4.06 -2.34 -4.75; Ru -5.40 3.12 -2.62; Ru -1.35 0.79 -6.89; Ru 1.37 0.78 -6.89; Ru 0.00 -1.57 -6.89; Ti -2.09 2.07 6.45; Ti 2.84 0.77 6.45; Ti -0.75 -2.85 6.45; Ti 0.93 2.93 6.43; Ti -3.01 -0.66 6.43; Ti 2.08 -2.28 6.43; Ru 2.70 -4.67 -4.74; Ru 5.43 0.00 -4.75; Ti 5.41 -3.12 4.17; Ru 0.01 3.13 -6.87; Ru -2.71 -1.56 -6.87; Ru 2.71 -1.57 -6.87; Ru -4.05 0.79 -6.86; Ru 2.71 3.12 -6.86; Ru 1.35 -3.91 -6.86; Ru -2.70 3.13 -6.87; Ru -1.36 -3.91 -6.87; Ru 4.07 0.78 -6.87; Ti -6.67 1.92 4.15; Ti -7.08 3.61 1.83; Ti -1.21 4.87 6.43; Ti 4.82 -1.39 6.43; Ti -3.61 -3.48 6.43; Ti 7.09 -3.58 1.87; Ru 6.74 -3.88 -2.59; Ti -5.06 1.47 6.44; Ru 6.76 -2.34 -4.75; Ru 5.42 -4.69 -4.75; Ti -5.82 4.81 4.15; Ru -1.33 0.76 8.56; Ru 1.32 0.77 8.56; Ru 0.01 -1.54 8.56; Ti -4.15 4.25 6.44; Ru 4.06 -3.90 -6.87; Ru 5.41 -1.56 -6.87; Ru 0.00 0.00 -9.02; Ru -0.07 3.11 8.58; Ru -2.66 -1.62 8.58; Ru 2.73 -1.50 8.58; Ru -5.40 3.12 -6.87; Ru -2.70 -0.01 -9.02; Ru 1.34 2.34 -9.02; Ru 1.36 -2.34 -9.02; Ru -1.35 2.34 -9.03; Ru -1.35 -2.34 -9.03; Ru 2.70 0.00 -9.03; Ru -3.99 0.77 8.56; Ru -2.72 3.19 8.55; Ru -4.05 2.33 -9.00; Ru 4.05 2.34 -9.00; Ru 0.01 -4.68 -9.00; Ru 4.06 -2.34 -9.02; Ti -7.01 3.65 6.44; Ru -5.31 -1.59 8.64; Ru -1.38 5.56 8.64; Ru 6.76 -3.90 -6.87; Ru 8.11 -4.70 -4.74; Ru 5.40 -0.01 -9.02; Ru 2.72 -4.69 -9.02; Ru -5.41 3.12 8.59; Ru -1.35 -0.78 10.72; Ru 0.00 1.56 10.72; Ru 1.36 -0.78 10.72; Ru -6.69 0.76 8.55; Ru -4.09 5.52 8.56; Ru -2.69 1.58 10.72; Ru 2.72 1.54 10.72; Ru -0.02 -3.13 10.72; Ru -4.03 -0.77 10.75; Ru 1.35 3.88 10.75; Ru 2.69 -3.11 10.75; Ru 5.41 -4.68 -9.02; Ru 6.76 -2.34 -9.02; Ru -1.36 3.92 10.75; Ru -2.71 -3.14 10.75; Ru 4.08 -0.78 10.75; Ru -5.39 1.56 10.71; Ru -4.06 3.92 10.71; Ru -6.82 5.41 8.55; Ru -8.15 3.07 8.56; Ru 5.41 -3.12 10.77; Ru 8.11 -4.68 -9.02; Ru -6.77 3.89 10.71; Ru -9.54 5.39 8.64"}, "notes_on_the_results": {"doubts": ["In its lowest form at the interface the guest has slipped into or just under the first layer of the Ti, and deeper places there may be lower still."]}, "run_times": ["relaxations with the learned potential PET-MAD, which propose the guest's sites, 3 runs (96 to 148 atoms): 67 to 667 s each on 16 vCPUs (AMD EPYC).", "r²SCAN relaxation, 14 runs (96 to 149 atoms): 80 to 1,243 s each on 8 vCPUs (AMD EPYC, Intel Xeon).", "r²SCAN single point, with a search for lower electronic states, in the DFT code, 3 runs (96 to 97 atoms): 664 to 956 s each on 8 vCPUs (AMD EPYC).", "PBEsol stresses of the perfect crystal, for its lattice, in the DFT code (2 atoms): 13 s on 16 vCPUs (AMD EPYC).", "PBEsol single point, with a search for lower electronic states, in the DFT code, 2 runs (96 to 97 atoms): 562 to 578 s each on 8 vCPUs (AMD EPYC).", "RPBE stresses of the perfect crystal, for its lattice, in the DFT code (2 atoms): 13 s on 16 vCPUs (AMD EPYC).", "RPBE single point, with a search for lower electronic states, in the DFT code, 2 runs (96 to 97 atoms): 537 to 588 s each on 8 vCPUs (AMD EPYC, Intel Xeon).", "r²SCAN single point, with a search for lower electronic states, in the DFT code, in which at least one calculation stopped for want of memory (148 atoms): 3,566 s on 16 vCPUs (Intel Xeon).", "r²SCAN single point, with a search for lower electronic states, in the DFT code, 11 runs (148 to 149 atoms): 52 to 114 s each on one H200.", "PBEsol single point, with a search for lower electronic states, in the DFT code, 5 runs (148 to 149 atoms): 35 to 65 s each on one H200.", "RPBE single point, with a search for lower electronic states, in the DFT code, 5 runs (148 to 149 atoms): 32 to 68 s each on one H200.", "r²SCAN relaxation, 6 runs (148 to 149 atoms): 25 to 32 s each on one H200."]}